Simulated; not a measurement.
{"reaction": "IrHF4 → IrF3 + HF", "what": "Reductive elimination of H–F from tetrafluorohydridoiridium, in the gas", "about": "Each species is calculated as one uncharged molecule in vacuum, in its lowest form found, whatever its form in a real solid, liquid or vapour. Molecules are chosen to fill series, and some have never been made.", "series": ["Reductive elimination of H–F from MHF4, in the gas"], "method": {"program": "The DFT code, in Gaussian basis sets, with all electrons and scalar relativity (X2C).", "structures": "Shapes, conformers and spins were searched with the learned potential OrbMol-v2. The lowest few of each spin were then relaxed in PBE0-D3(BJ), which also gave the harmonic vibrations. That used x2c-TZVPPall on C and H, and the energies' basis on other atoms.", "energies": "Single points on those structures, each with a search for lower electronic states, in x2c-TZVPPall (quadruple zeta from K on) with added diffuse functions, and with no counterpoise correction. Open shells are unrestricted, and so is a singlet where that lowers it. Each species has the spin that is lowest in ωB97M-V, which is the main method. ωB97M(2) is a double hybrid. Its second-order term can fail badly for a partly filled d shell, above all in the first row.", "CCSD(T)": "On restricted Hartree–Fock orbitals, in x2c-TZVPPall, plus MP2's change on going to x2c-QZVPPall with added diffuse functions. Hf to Hg instead have cc-pwCVTZ-PP and cc-pwCVQZ-PP, with core potentials. The valence is correlated, with any shells just under it, and the rest is frozen. It isn't extrapolated to a complete basis. Where CCSD(T)'s reference wasn't Hartree–Fock's lowest determinant, both runs of MP2 kept that reference, by maximum overlap. ", "thermal_terms": "An ideal gas at 1 bar, of rigid rotors with PBE0-D3(BJ)'s unscaled harmonic vibrations. The entropy of modes under about 100 cm⁻¹ is damped by Grimme's formula. Only one conformer counts, so entropies and free energies of floppy molecules are rough. All the methods share these terms, and the spin–orbit shift.", "charges_and_bond_orders": "Intrinsic charges and spin populations come from the DFT code's own form of intrinsic atomic orbitals, and bond orders are Wiberg–Mayer indices in similar orbitals.", "spin_orbit_coupling": "Its shift is that of self-consistent two-component PBE0, in a triple-zeta basis with spin–orbit core potentials on heavy atoms. A light degenerate radical has its first-order lowering instead, and a free F, Cl or Br atom has its hydride's shift plus that lowering (an atom's from the DFT code's built-in PBE atom)."}, "check_against_measurements": "This reaction counts as unchecked, as the check had too few cases like it. On 16 measured enthalpies of reductive elimination (of H2, CH4, SiH4 or a halogen, mostly from groups 13 and 14), ωB97M-V is off by a mean of 11 kJ/mol (3.7%), and passes the marks that were set beforehand.", "check_of_the_search": "Of 139 random reactions that were searched again, with 2.5 times the effort and other random starts, 0 of 263 species and 2 of 32 saddles came out over 4 kJ/mol lower. The largest fall in a barrier was 41 kJ/mol (13%). The reaction enthalpies moved by a mean of 0.1 kJ/mol (0.04%). That leaves out 1 whose repeat hadn't ended.", "doubts": ["Some of these results are doubtful; see the notes after them."], "products_less_reactants": {"enthalpy_at_298_K_kJ_per_mol": {"ωB97M-V": 18.9, "PBE0-D3(BJ)": 38.9, "r²SCAN-D4": 79.8, "ωB97M(2)": 29.5, "CCSD(T)": 20.2}, "agreement": "The 5 values agree on its sign. They span 61 kJ/mol, or 322% of ωB97M-V's.", "its_parts_kJ_per_mol": {"ωB97M-V electronic energy": 13.5, "spin–orbit shift": 3.8, "PBE0-D3(BJ) zero-point energy": -2.7, "heating to 298 K": 4.3}, "PBE0-D3(BJ)_entropy_at_298_K_J_per_mol_K": 153, "ωB97M-V_Gibbs_energy_at_1_bar_kJ_per_mol": {"298 K": -27, "500 K": -58, "700 K": -88}, "D3(BJ)_dispersion's_part_of_PBE0's_value_kJ_per_mol": 3.4}, "barrier": {"path": "One step, in the reactant's spin, in which a hydrogen moves from the centre to the ligand, which leaves. No other mechanism was searched, and one may be faster.", "search": "It's the lowest found in 16 tries with the learned potential OrbMol-v2, refined in PBE0-D3(BJ). It was followed downhill to both sides in PBE0-D3(BJ) too.", "check_against_measurements": "This reaction counts as unchecked, as the check had too few cases like it. A check on 9 measured activation energies (of β-hydride elimination from alkyls of B, Al and Ga, and of the decay of SiH4, Si2H6 and GeH4) missed its marks, as only 5 gave a saddle in PBE0. With ωB97M-V added for such saddles, 9 of the same cases give one, and ωB97M-V is off by a mean of 10 kJ/mol (6.3%), and most on Si2H6, whose saddle lies under its products. Its changes between like molecules are 83% off, and too few are clear for a verdict.", "from_the_separate_reactants_to_the_saddle_without_tunnelling": {"enthalpy_at_298_K_kJ_per_mol": {"ωB97M-V": 63.8, "PBE0-D3(BJ)": 65.1, "r²SCAN-D4": 66.7, "ωB97M(2)": 64.8, "CCSD(T)": 62.0}, "agreement": "The 5 values agree on its sign. They span 5 kJ/mol, or 7% of ωB97M-V's.", "its_parts_kJ_per_mol": {"ωB97M-V electronic energy": 57.2, "spin–orbit shift": 11.9, "PBE0-D3(BJ) zero-point energy": -3.9, "heating to 298 K": -1.3}, "PBE0-D3(BJ)_entropy_at_298_K_J_per_mol_K": 6, "ωB97M-V_Gibbs_energy_at_1_bar_kJ_per_mol": {"298 K": 62, "500 K": 61, "700 K": 60}, "D3(BJ)_dispersion's_part_of_PBE0's_value_kJ_per_mol": 0.1}, "saddle_in_PBE0-D3(BJ)": {"imaginary_wavenumber_cm⁻¹": 1088, "breaking": [{"bond": "Ir–H", "length_Å": 1.614, "order": 0.56}, {"bond": "Ir–F", "length_Å": 1.992, "order": 0.46}], "forming": [{"bond": "F–H", "length_Å": 1.36, "order": 0.29}], "moving_hydrogen's_intrinsic_charge_e": 0.27, "centre's_intrinsic_charge_e": 1.6, "atoms_Å": "Ir 0.000 0.000 0.000; H -1.091 0.296 -1.151; F -0.219 1.693 0.650; F -1.976 -0.133 -0.212; F 1.839 0.136 0.161; F 0.141 -1.729 -0.572"}}, "rates": {"method": "Transition-state theory for this one path, with no tunnelling or recrossing. It's capped where the step or its reverse would outrun the collisions of hard spheres 5 Å across. It's the forward rate alone, in the high-pressure limit, so a small molecule at a reactor's pressure can be far slower, and a surface far faster. The rates aren't checked against measurements, and an error of 10 kJ/mol changes one 8-fold at 300 °C. The methods share their entropies, whose error can be tenfold too, and isn't in the spread.", "200 °C": {"log10_of_the_rate_per_s": {"ωB97M-V": 6.3, "PBE0-D3(BJ)": 6.1, "r²SCAN-D4": 6.0, "ωB97M(2)": 6.2, "CCSD(T)": 6.5}, "spread_across_methods_in_powers_of_ten": 0.5, "in_ωB97M-V": {"set_by": "the saddle", "ΔH_kJ_per_mol": 63, "log10_of_the_prefactor_of_exp(−ΔH/RT)_per_s": 13.2}}, "300 °C": {"log10_of_the_rate_per_s": {"ωB97M-V": 7.6, "PBE0-D3(BJ)": 7.5, "r²SCAN-D4": 7.3, "ωB97M(2)": 7.5, "CCSD(T)": 7.7}, "spread_across_methods_in_powers_of_ten": 0.4, "in_ωB97M-V": {"set_by": "the saddle", "ΔH_kJ_per_mol": 62, "log10_of_the_prefactor_of_exp(−ΔH/RT)_per_s": 13.2}}, "400 °C": {"log10_of_the_rate_per_s": {"ωB97M-V": 8.5, "PBE0-D3(BJ)": 8.4, "r²SCAN-D4": 8.3, "ωB97M(2)": 8.4, "CCSD(T)": 8.6}, "spread_across_methods_in_powers_of_ten": 0.4, "in_ωB97M-V": {"set_by": "the saddle", "ΔH_kJ_per_mol": 61, "log10_of_the_prefactor_of_exp(−ΔH/RT)_per_s": 13.2}}}, "species": [{"species": "IrHF4", "name": "tetrafluorohydridoiridium", "formula": "HF4Ir", "spin": "triplet", "⟨S²⟩_in_ωB97M-V": 2.008, "spins_tried": ["singlet", "triplet", "quintet"], "electronic_energies_of_other_low_spins_over_this_one_kJ_per_mol": {"broken-symmetry singlet (a mixture of spins, with ⟨S²⟩ = 0.62 in ωB97M-V)": {"ωB97M-V": 9.2, "PBE0-D3(BJ)": 8.1, "r²SCAN-D4": 4.0, "ωB97M(2)": 3.5}}, "starts_relaxed": {"by the learned potential": 42, "by DFT, until clearly higher": 16}, "in_PBE0-D3(BJ)": {"bonds_to_the_centre": [{"ligand": "H", "count": 1, "distances_Å": {"Ir–H": 1.532}, "bond_order": 0.85, "relaxed_force_constant_N_per_m": 357, "ligand's_intrinsic_charge_e": 0.12}, {"ligand": "F", "count": 2, "distances_Å": {"Ir–F": 1.886}, "bond_order": 0.58, "relaxed_force_constant_N_per_m": 439, "ligand's_intrinsic_charge_e": -0.54}, {"ligand": "F", "count": 2, "distances_Å": {"Ir–F": 1.824}, "bond_order": 0.75, "relaxed_force_constant_N_per_m": 534, "ligand's_intrinsic_charge_e": -0.42}], "angles_degrees": {"F–Ir–F": [90, 173, 176], "F–Ir–H": [92, 93]}, "centre's_charge_e": {"intrinsic": 1.8, "Bader": 2.02}, "centre's_intrinsic_spin_population": 1.43, "dipole_moment_D": 0.5, "highest_filled_level_eV": -9.07, "orbital_gap_eV": 2.8, "zero_point_energy_kJ_per_mol": 43.1, "entropy_at_298_K_J_per_mol_K": 344, "strongest_harmonic_infrared_bands_[cm⁻¹,km/mol]": [[218, 12], [242, 12], [670, 215], [731, 196], [2460, 62]], "atoms_Å": "Ir 0.000 0.000 0.000; H -0.229 0.569 -1.404; F -0.131 1.708 0.789; F -1.779 -0.269 0.300; F 1.811 0.189 -0.104; F 0.151 -1.759 -0.663"}}, {"species": "IrF3", "name": "iridium trifluoride", "formula": "F3Ir", "spin": "triplet", "⟨S²⟩_in_ωB97M-V": 2.015, "spins_tried": ["singlet", "triplet", "quintet"], "electronic_energies_of_other_low_spins_over_this_one_kJ_per_mol": {"broken-symmetry singlet (a mixture of spins, with ⟨S²⟩ = 1.00 in ωB97M-V)": {"ωB97M-V": 34.5, "PBE0-D3(BJ)": 34.4, "r²SCAN-D4": 33.3, "ωB97M(2)": 34.2}}, "starts_relaxed": {"by the learned potential": 54, "by DFT, until clearly higher": 15}, "in_PBE0-D3(BJ)": {"bonds_to_the_centre": [{"ligand": "F", "count": 2, "distances_Å": {"Ir–F": 1.83}, "bond_order": 0.75, "relaxed_force_constant_N_per_m": 513, "ligand's_intrinsic_charge_e": -0.48}, {"ligand": "F", "count": 1, "distances_Å": {"Ir–F": 1.843}, "bond_order": 0.82, "relaxed_force_constant_N_per_m": 472, "ligand's_intrinsic_charge_e": -0.44}], "angles_degrees": {"F–Ir–F": [98, 165]}, "centre's_charge_e": {"intrinsic": 1.41, "Bader": 1.62}, "centre's_intrinsic_spin_population": 1.55, "dipole_moment_D": 2.08, "highest_filled_level_eV": -8.54, "orbital_gap_eV": 3.99, "zero_point_energy_kJ_per_mol": 15.6, "entropy_at_298_K_J_per_mol_K": 323, "strongest_harmonic_infrared_bands_[cm⁻¹,km/mol]": [[121, 5], [193, 13], [674, 64], [711, 215]], "atoms_Å": "Ir 0.000 0.000 0.000; F 1.019 -0.433 -1.457; F 0.037 1.831 -0.209; F -1.029 -0.052 1.512"}}, {"species": "HF", "name": "hydrogen fluoride", "formula": "HF", "smiles": "F", "spin": "singlet"}], "notes_on_the_results": {"doubts": ["IrHF4 has a degenerate ground state, whose spin–orbit lowering (about 19 kJ/mol to first order) is treated only roughly, and may be missed in part or wholly. Every method shares that error.", "In ωB97M-V the broken-symmetry singlet (a mixture of spins, with ⟨S²⟩ = 0.62 in ωB97M-V) of IrHF4 is only 9 kJ/mol higher, which is too little to be sure of its spin.", "The DFT code warned of IrF3 in CCSD(T) (reference not lowest), so that method's value is less sure."]}, "run_times": ["search over shapes, conformers and spins, with the learned potential OrbMol-v2, 3 runs (2 to 6 atoms): 10 to 44 s each on 4 vCPUs (AMD EPYC).", "PBE0-D3(BJ) relaxations and vibrations, in the DFT code, 3 runs (2 to 6 atoms): 4 to 2,828 s each on 4 vCPUs (AMD EPYC).", "single points in four functionals, with PBE0's charges and bond orders, in the DFT code, 6 runs (2 to 6 atoms): 9 to 267 s each on 4 vCPUs (AMD EPYC).", "PBE0 single points without and with spin–orbit coupling, in the DFT code, 4 runs (2 to 6 atoms): 3 to 29 s each on 4 vCPUs (AMD EPYC).", "CCSD(T) in a triple-zeta basis, and MP2 in a quadruple-zeta one, in the DFT code, 4 runs (4 to 6 atoms): 247 to 496 s each on 8 vCPUs (AMD EPYC).", "CCSD(T) in a triple-zeta basis, and MP2 in a quadruple-zeta one, in the DFT code (2 atoms): 3 s on 4 vCPUs (AMD EPYC).", "search for the saddle point, with the learned potential OrbMol-v2 (6 atoms): 66 s on 4 vCPUs (AMD EPYC).", "PBE0-D3(BJ) saddle search and vibrations, in the DFT code (6 atoms): 692 s on 4 vCPUs (AMD EPYC)."]}